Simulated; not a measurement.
{"formula": "La5GeS5", "space_group": "C2/m", "property": "orbital make-up of the electronic states", "method": {"name": "r²SCAN+rVV10, with Löwdin's projections of the states", "program": "our DFT code", "known_error": "In our tests on 61 crystals, our DFT code and VASP agreed within 0.05 eV on a centre and 1 point on a share nine times in ten, but another choice of orbitals often changes a share by 10 to 60% of itself, and typically moves a centre by 0.1 eV, or by 0.3 for an early metal's d and 0.7 for a metal's p."}, "notes": ["Our DFT code projects the states on free atoms' orbitals, made orthogonal by Löwdin's method, and our own script averages over energy, so counts and shares are approximate.", "A shell's centre is the mean energy of the middle 80% of its filled states, over all its element's atoms, and its marks are the means around their 10% and 90% points. Its count includes its share of the bonds, so a formally empty shell has one too.", "Energies are from the Fermi level, and states are counted down to −12 eV, or −17 for La 5d, Ge 4s, Ge 4p and S 3p. A shell may have gaps between its marks, so its centre is a mean and needn't be a level. Weight in a distant band can pull a mark far out, and the centre too.", "Densities of states are of both spins, and are converged to about 5%, except beside narrow peaks and in dips. Those at the Fermi level are averaged over about 0.1 eV, so beside a steep edge they take in its tail.", "The rest of the states lies in shells that aren't named, such as most elements' outer s, or in no orbital, as between the atoms. Most metals' empty p shells aren't projected on, so their neighbours' counts and shares take in part of that weight.", "The d shell of La is wide enough to take in part of the neighbours' states, so its weight in the filled states and at the Fermi level can be too high.", "The f shell of La is empty in the free atom, so its count is mixed in from other states, and its weight in the filled states and at the Fermi level depends much on the projection."], "values": {"filled_shells": {"La 5d": {"electrons_per_atom": 1.9, "centre_eV": null, "lower_mark_eV": null, "upper_mark_eV": -0.8}, "La 4f": {"electrons_per_atom": 0.2, "centre_eV": -2.65, "lower_mark_eV": -4.2, "upper_mark_eV": -0.8}, "Ge 4s": {"electrons_per_atom": 1.3, "centre_eV": -7.75, "lower_mark_eV": -8.1, "upper_mark_eV": -6.8}, "Ge 4p": {"electrons_per_atom": 3.0, "centre_eV": -1.44, "lower_mark_eV": -2.5, "upper_mark_eV": -1.0}, "S 3p": {"electrons_per_atom": 4.6, "centre_eV": -3.72, "lower_mark_eV": -4.5, "upper_mark_eV": -2.8}}, "states_at_the_fermi_level_per_eV_per_atom": 0.25, "mean_states_per_eV_per_atom_in_ranges_from_the_fermi_level": {"−1.5 to 0 eV": 0.3, "−0.3 to 0 eV": 0.21, "0 to 0.3 eV": 0.29, "0 to 1.5 eV": 0.61}, "shares_at_the_fermi_level_percent": {"La 5d": 78, "La 4f": 9, "S 3p": 5, "Ge 4p": 4, "the rest": 4}, "states_at_the_fermi_level_per_eV_per_atom_of_its_element": {"La 5d": 0.42, "La 4f": 0.048, "Ge 4s": 0.001, "Ge 4p": 0.12, "S 3p": 0.029}}, "structure": {"cell": {"a": 13.336, "b": 5.916, "c": 8.45, "beta": 108.44}, "sites": [["La", "2a", 0, 0, 0], ["La", "4i", 0.3342, 0, 0.6623], ["La", "4i", 0.3391, 0, 0.1769], ["Ge", "2b", 0, 0.5, 0], ["S", "2d", 0, 0.5, 0.5], ["S", "4i", 0.1715, 0, 0.3303], ["S", "4i", 0.1752, 0, 0.8463]], "relaxed_in": "r²SCAN+rVV10", "starting_structure": "a calculated one from the Alexandria database"}, "ground_state": {"method": "r²SCAN+rVV10", "program": "our DFT code", "energy_above_hull_meV_per_atom": 80, "magnetic_order": "none"}, "notes_on_the_results": {"notes": ["Part of La 5d lies far down, among the s bands, which pull its lower mark down to −9.7 eV, and can pull its centre too, which comes out at −3.42 eV, so neither is given as a value.", "Within 1.5 eV of the Fermi level the density of states, per eV and atom and averaged over about 0.1 eV, is highest (1.21) at the upper end of that range. Within 1.5 eV of the Fermi level it is lowest (0.037) at −0.60 eV."]}, "run_times": {"this_property": ["Our DFT code, r²SCAN+rVV10 single point with density of states (11 atoms, 245 k-points, 1,152-point k-mesh for the density of states): 49 s on 16 vCPUs (AMD EPYC)."]}}